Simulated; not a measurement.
{"material": "MoP on Ge(110)", "family": "metallic compounds on silicon and germanium", "design": {"semiconductor": "Ge", "face": "(110)", "contact": "MoP"}, "name": "MoP on Ge(110)", "semiconductor": "Ge", "semiconductor_face": "(110)", "contact": "MoP", "contact_structure": "relaxed from COD 1539074", "contact_space_group": "P-6m2", "spin": "none, so any magnetic order is left out", "terminating_element": null, "segregated_element": null, "method": "Periodic cells of alternating semiconductor and contact, each with two interfaces and its own orientation of the contact, which takes the strain. The learned potential PET-MAD chose each cell's endings and arrangement. Our DFT code then relaxed all but the semiconductor's middle in r²SCAN (PAW, 480 eV). A barrier joins r²SCAN's Fermi level to the bulk's HSE06 band edges through the electrostatic potential in that middle, with spin–orbit coupling in the valence edge. It and the interface energy are means of the cell's two interfaces. The interface energy is against the bulk semiconductor and the strained contact, whose strain energy is the learned potential's, at the chemical potentials given, which are in the middle of any range that is left free, and against the pure element for any added atoms. That with no reservoir has each cell at the potentials that favour it least, of those that the two crystals allow. A relaxation has settled once its forces are under 0.12 eV/Å and the next step promises under 0.03 eV, or once they are under 0.35 eV/Å and two steps have gained under 0.03 eV.", "check_against_measurements": {"summary": "This method failed its comparison with measurements on such contacts. Against published barriers of 12 compound contacts on Si and Ge, half of them sputtered nitrides and most with one reading, it was 0.30 eV off (root mean square). The difference between two contacts was 0.36 eV off, which is worse than the 0.26 eV of predicting none, and had the right sign in only 7 of 18 pairs that differ by 0.2 eV or more. Three of the nitrides, including the worst miss, had an amorphous layer at the interface, which the calculation lacks, but it fails without them too. SiGe and interface energies are unchecked. So these values are this method's, and aren't known to be a real contact's.", "properties": {}}, "known_limit": "In the comparison with measurements, six of the seven contacts on Ge whose electron barriers were calculated under 0.35 eV measure 0.49 to 0.60 eV. So a low calculated electron barrier on Ge, or a high one for holes, is probably not a real contact's.", "notes": ["every interface is clean and at 0 K; the search lets the outer 3 to 4 Å of each crystal mix, which for a reactive metal can take up most or all of the contact, as that may be only 11 Å thick", "the search is short and can miss the lowest arrangement, and the barriers have no image lowering or band bending", "the k-mesh is shifted to leave out the zone's centre, so states at a band's very edge aren't sampled; a negative barrier means that the Fermi level lies in the band, and its size is rough", "VASP supplied the band edges' small steps from the k-mesh to the true extrema, and the spin–orbit shift"], "caution": "Some of these results are doubtful; see the notes after them.", "electron_barrier_eV": 0.51, "hole_barrier_eV": 0.14, "hse06_band_gap_eV": 0.65, "interface_energy_J_per_m2": 1.36, "interface_energy_with_no_reservoir_J_per_m2": 1.67, "values_are": "means over the cells", "cells_without_a_result": 0, "barrier_standard_error_eV": 0.28, "barrier_standard_error_is": "from these cells' scatter", "chemical_potentials_against_the_elements_eV": {"Ge": 0.0, "Mo": -0.71, "P": -0.71}, "cells": [{"contact_face": "(0001)", "contact_strains_percent": [1.3, -0.8], "area_angstrom2": 91.1, "formula": "Ge104Mo40P50", "electron_barrier_eV": 0.23, "hole_barrier_eV": 0.42, "interface_energy_J_per_m2": 1.21, "k_mesh": [6, 2, 1], "largest_force_eV_per_angstrom": 0.06, "relaxation_settled": true, "thickest_mixed_layer_angstrom": 0.0, "contact_atoms": 90, "contact_atoms_over_3.6_angstrom_from_the_semiconductors": 68, "structure_from_the_learned_potential": {"lattice_angstrom": [[0.0, 5.676, 0.0], [-16.053, 0.0, 0.0], [-5.566, -2.844, 41.098]], "species": ["P", "P", "P", "P", "P", "P", "P", "P", "P", "P", "Mo", "Mo", "Mo", "Mo", "Mo", "Mo", "Mo", "Mo", "Mo", "Mo", "P", "P", "P", "P", "P", "P", "P", "P", "P", "P", "Ge", "Ge", "Ge", "Ge", "Ge", "Ge", "Ge", "Ge", "Ge", "Ge", "Ge", "Ge", "Ge", "Ge", "Ge", "Ge", "Ge", "Ge", "Ge", "Ge", "Ge", "Ge", "Ge", "Ge", "Ge", "Ge", "Ge", "Ge", "Ge", "Ge", "Ge", "Ge", "Ge", "Ge", "Ge", "Ge", "Ge", "Ge", "Ge", "Ge", "Ge", "Ge", "Ge", "Ge", "Ge", "Ge", "Ge", "Ge", "Ge", "Ge", "Ge", "Ge", "Ge", "Ge", "Ge", "Ge", "Ge", "Ge", "Ge", "Ge", "Ge", "Ge", "Ge", "Ge", "Ge", "Ge", "Ge", "Ge", "Ge", "Ge", "Ge", "Ge", "Ge", "Ge", "Ge", "Ge", "Ge", "Ge", "Ge", "Ge", "Ge", "Ge", "Ge", "Ge", "Ge", "Ge", "Ge", "Ge", "Ge", "Ge", "Ge", "Ge", "Ge", "Ge", "Ge", "Ge", "Ge", "Ge", "Ge", "Ge", "Ge", "Ge", "Ge", "Ge", "P", "P", "P", "P", "P", "P", "P", "P", "P", "P", "Mo", "Mo", "Mo", "Mo", "Mo", "Mo", "Mo", "Mo", "Mo", "Mo", "P", "P", "P", "P", "P", "P", "P", "P", "P", "P", "Mo", "Mo", "Mo", "Mo", "Mo", "Mo", "Mo", "Mo", "Mo", "Mo", "P", "P", "P", "P", "P", "P", "P", "P", "P", "P", "Mo", "Mo", "Mo", "Mo", "Mo", "Mo", "Mo", "Mo", "Mo", "Mo"], "cartesian_positions_angstrom": [[-12.07, 2.119, -17.461], [-10.46, 4.964, -17.431], [-13.682, 4.966, -17.45], [-8.849, 2.128, -17.367], [-15.284, 2.133, -17.398], [-7.249, 4.981, -17.318], [-0.822, 4.986, -17.349], [-4.028, 4.984, -17.293], [-2.419, 2.136, -17.302], [-5.64, 2.132, -17.284], [-12.073, 4.004, -15.91], [-10.505, 1.174, -15.848], [-13.634, 1.175, -15.872], [-8.913, 4.01, -15.786], [-15.218, 4.013, -15.814], [-5.667, 4.018, -15.694], [-2.389, 4.02, -15.706], [-7.305, 1.184, -15.68], [-0.758, 1.186, -15.705], [-4.025, 1.192, -15.645], [-12.079, 2.144, -14.325], [-10.578, 4.994, -14.302], [-13.573, 5.0, -14.31], [-9.041, 2.144, -14.24], [-15.083, 2.151, -14.262], [-7.366, 4.946, -14.208], [-0.694, 4.952, -14.224], [-4.025, 4.947, -14.185], [-5.704, 2.14, -14.168], [-2.344, 2.143, -14.178], [-12.023, 4.287, -12.318], [-9.825, 2.864, -12.1], [-14.259, 2.871, -12.131], [-7.832, 4.302, -11.984], [-0.198, 4.314, -12.0], [-2.113, 2.813, -11.943], [-5.912, 2.81, -11.933], [-4.014, 4.306, -11.932], [-12.033, 5.667, -10.202], [-9.998, 1.396, -10.121], [-14.071, 1.401, -10.141], [-7.974, 0.026, -9.997], [-0.045, 0.031, -10.006], [-5.985, 1.409, -9.955], [-2.035, 1.414, -9.961], [-4.009, 5.69, -9.942], [-12.039, 4.3, -8.106], [-10.058, 2.814, -8.077], [-14.019, 2.811, -8.084], [-8.048, 4.244, -8.023], [-16.025, 4.247, -8.028], [-6.026, 2.858, -7.995], [-1.994, 2.859, -7.997], [-4.01, 4.238, -7.987], [-14.047, 1.419, -6.02], [-10.033, 1.419, -6.02], [-6.02, 1.419, -6.02], [-2.007, 1.419, -6.02], [-12.04, 0.0, -6.02], [-8.027, 0.0, -6.02], [-4.013, 0.0, -6.02], [0.0, 0.0, -6.02], [-12.04, 4.257, -4.013], [-8.027, 4.257, -4.013], [-4.013, 4.257, -4.013], [0.0, 4.257, -4.013], [-10.033, 2.838, -4.013], [-6.02, 2.838, -4.013], [-2.007, 2.838, -4.013], [-14.047, 2.838, -4.013], [-10.033, 1.419, -2.007], [-6.02, 1.419, -2.007], [-2.007, 1.419, -2.007], [-14.047, 1.419, -2.007], [-8.027, 0.0, -2.007], [-4.013, 0.0, -2.007], [0.0, 0.0, -2.007], [-12.04, 0.0, -2.007], [-8.027, 4.257, 0.0], [-4.013, 4.257, 0.0], [0.0, 4.257, 0.0], [-12.04, 4.257, 0.0], [-6.02, 2.838, 0.0], [-2.007, 2.838, 0.0], [-14.047, 2.838, 0.0], [-10.033, 2.838, 0.0], [-6.02, 1.419, 2.007], [-2.007, 1.419, 2.007], [-14.047, 1.419, 2.007], [-10.033, 1.419, 2.007], [-4.013, 0.0, 2.007], [0.0, 0.0, 2.007], [-12.04, 0.0, 2.007], [-8.027, 0.0, 2.007], [-4.013, 4.257, 4.013], [0.0, 4.257, 4.013], [-12.04, 4.257, 4.013], [-8.027, 4.257, 4.013], [-2.007, 2.838, 4.013], [-14.047, 2.838, 4.013], [-10.033, 2.838, 4.013], [-6.02, 2.838, 4.013], [-2.007, 1.419, 6.02], [-14.047, 1.419, 6.02], [-10.033, 1.419, 6.02], [-6.02, 1.419, 6.02], [0.0, 0.0, 6.02], [-12.04, 0.0, 6.02], [-8.027, 0.0, 6.02], [-4.013, 0.0, 6.02], [-8.03, 4.238, 7.988], [-10.047, 2.859, 7.999], [-6.015, 2.857, 7.996], [-3.992, 4.242, 8.021], [-12.068, 4.249, 8.03], [-1.983, 2.814, 8.075], [-14.073, 2.81, 8.085], [0.001, 4.297, 8.104], [-8.03, 5.688, 9.944], [-6.054, 1.406, 9.956], [-10.004, 1.411, 9.962], [-4.067, 0.022, 9.997], [-11.996, 0.032, 10.011], [-2.045, 1.392, 10.117], [-14.025, 1.4, 10.144], [-0.011, 5.665, 10.198], [-8.018, 4.299, 11.932], [-6.119, 2.806, 11.935], [-9.922, 2.81, 11.944], [-11.837, 4.308, 12.0], [-4.199, 4.296, 11.984], [-2.21, 2.856, 12.098], [-13.835, 2.872, 12.135], [-0.023, 4.28, 12.312], [-6.328, 2.139, 14.17], [-9.688, 2.144, 14.18], [-8.009, 4.945, 14.186], [-4.667, 4.944, 14.209], [-11.338, 4.951, 14.226], [-2.99, 2.143, 14.242], [-13.0, 2.153, 14.267], [-1.452, 4.993, 14.304], [-14.505, 5.001, 14.315], [-16.005, 2.142, 14.329], [-8.004, 1.191, 15.645], [-4.725, 1.184, 15.679], [-11.269, 1.187, 15.706], [-6.364, 4.016, 15.694], [-9.641, 4.018, 15.709], [-3.118, 4.009, 15.786], [-12.864, 4.013, 15.819], [-1.525, 1.174, 15.851], [-14.448, 1.176, 15.876], [-16.009, 4.005, 15.912], [-6.391, 2.13, 17.284], [-9.611, 2.134, 17.304], [-8.003, 4.983, 17.294], [-4.784, 4.979, 17.318], [-11.209, 4.986, 17.35], [-3.184, 2.126, 17.367], [-12.8, 2.132, 17.4], [-1.573, 4.961, 17.43], [-14.404, 4.965, 17.451], [-16.016, 2.118, 17.461], [-12.774, 4.015, 18.994], [-11.181, 1.184, 18.96], [-16.01, 4.007, 19.01], [-14.384, 1.174, 19.01], [-3.209, 4.011, 18.945], [-1.59, 1.171, 18.98], [-6.412, 4.02, 18.908], [-4.815, 1.18, 18.916], [-9.595, 4.023, 18.935], [-8.005, 1.188, 18.909], [-11.176, 4.98, 20.578], [-9.59, 2.146, 20.562], [-14.384, 4.961, 20.575], [-12.773, 2.133, 20.585], [-1.59, 4.951, 20.537], [-16.01, 2.113, 20.559], [-4.825, 4.97, 20.513], [-3.215, 2.123, 20.522], [-8.008, 4.984, 20.537], [-6.422, 2.142, 20.521], [-12.782, 4.016, 22.184], [-11.185, 1.18, 22.193], [-16.009, 4.006, 22.119], [-14.389, 1.17, 22.154], [-3.214, 4.009, 22.089], [-1.588, 1.166, 22.088], [-6.414, 4.02, 22.141], [-4.822, 1.174, 22.106], [-9.591, 4.023, 22.192], [-8.001, 1.183, 22.166]]}, "structure_relaxed_in_r2scan": {"lattice_angstrom": [[0.0, 5.676, 0.0], [-16.053, 0.0, 0.0], [-5.562, -2.846, 40.966]], "species": ["P", "P", "P", "P", "P", "P", "P", "P", "P", "P", "Mo", "Mo", "Mo", "Mo", "Mo", "Mo", "Mo", "Mo", "Mo", "Mo", "P", "P", "P", "P", "P", "P", "P", "P", "P", "P", "Ge", "Ge", "Ge", "Ge", "Ge", "Ge", "Ge", "Ge", "Ge", "Ge", "Ge", "Ge", "Ge", "Ge", "Ge", "Ge", "Ge", "Ge", "Ge", "Ge", "Ge", "Ge", "Ge", "Ge", "Ge", "Ge", "Ge", "Ge", "Ge", "Ge", "Ge", "Ge", "Ge", "Ge", "Ge", "Ge", "Ge", "Ge", "Ge", "Ge", "Ge", "Ge", "Ge", "Ge", "Ge", "Ge", "Ge", "Ge", "Ge", "Ge", "Ge", "Ge", "Ge", "Ge", "Ge", "Ge", "Ge", "Ge", "Ge", "Ge", "Ge", "Ge", "Ge", "Ge", "Ge", "Ge", "Ge", "Ge", "Ge", "Ge", "Ge", "Ge", "Ge", "Ge", "Ge", "Ge", "Ge", "Ge", "Ge", "Ge", "Ge", "Ge", "Ge", "Ge", "Ge", "Ge", "Ge", "Ge", "Ge", "Ge", "Ge", "Ge", "Ge", "Ge", "Ge", "Ge", "Ge", "Ge", "Ge", "Ge", "Ge", "Ge", "Ge", "Ge", "P", "P", "P", "P", "P", "P", "P", "P", "P", "P", "Mo", "Mo", "Mo", "Mo", "Mo", "Mo", "Mo", "Mo", "Mo", "Mo", "P", "P", "P", "P", "P", "P", "P", "P", "P", "P", "Mo", "Mo", "Mo", "Mo", "Mo", "Mo", "Mo", "Mo", "Mo", "Mo", "P", "P", "P", "P", "P", "P", "P", "P", "P", "P", "Mo", "Mo", "Mo", "Mo", "Mo", "Mo", "Mo", "Mo", "Mo", "Mo"], "cartesian_positions_angstrom": [[-12.081, 2.146, -17.421], [-10.486, 4.975, -17.375], [-13.678, 4.981, -17.397], [-8.868, 2.149, -17.318], [-15.281, 2.156, -17.352], [-7.269, 4.991, -17.249], [-0.814, 4.996, -17.278], [-4.034, 4.991, -17.209], [-2.419, 2.144, -17.228], [-5.652, 2.145, -17.212], [-12.085, 4.005, -15.817], [-10.526, 1.188, -15.816], [-13.633, 1.189, -15.842], [-8.948, 4.021, -15.726], [-15.202, 4.023, -15.762], [-5.688, 4.027, -15.651], [-2.384, 4.024, -15.668], [-7.34, 1.199, -15.642], [-0.737, 1.199, -15.674], [-4.036, 1.196, -15.611], [-12.091, 2.082, -14.236], [-10.574, 5.046, -14.226], [-13.602, 5.057, -14.234], [-9.076, 2.135, -14.182], [-15.065, 2.144, -14.202], [-7.388, 4.965, -14.16], [-0.687, 4.972, -14.18], [-4.029, 4.956, -14.152], [-5.722, 2.144, -14.139], [-2.339, 2.145, -14.153], [-12.027, 4.288, -12.336], [-9.883, 2.846, -12.066], [-14.189, 2.856, -12.099], [-7.873, 4.277, -11.954], [-0.154, 4.289, -11.98], [-2.093, 2.813, -11.919], [-5.932, 2.812, -11.905], [-4.013, 4.282, -11.906], [-12.033, 5.663, -10.193], [-10.006, 1.387, -10.087], [-14.064, 1.391, -10.11], [-7.98, 0.021, -9.989], [-0.042, 0.025, -10.005], [-5.991, 1.399, -9.943], [-2.031, 1.404, -9.951], [-4.01, 5.69, -9.94], [-12.041, 4.288, -8.102], [-10.052, 2.821, -8.064], [-14.026, 2.816, -8.073], [-8.041, 4.241, -8.017], [-16.034, 4.246, -8.026], [-6.023, 2.858, -7.992], [-1.998, 2.858, -7.995], [-4.01, 4.237, -7.987], [-14.047, 1.419, -6.02], [-10.033, 1.419, -6.02], [-6.02, 1.419, -6.02], [-2.007, 1.419, -6.02], [-12.04, 0.0, -6.02], [-8.027, 0.0, -6.02], [-4.013, 0.0, -6.02], [0.0, 0.0, -6.02], [-12.04, 4.257, -4.013], [-8.027, 4.257, -4.013], [-4.013, 4.257, -4.013], [0.0, 4.257, -4.013], [-10.033, 2.838, -4.013], [-6.02, 2.838, -4.013], [-2.007, 2.838, -4.013], [-14.047, 2.838, -4.013], [-10.033, 1.419, -2.007], [-6.02, 1.419, -2.007], [-2.007, 1.419, -2.007], [-14.047, 1.419, -2.007], [-8.027, 0.0, -2.007], [-4.013, 0.0, -2.007], [0.0, 0.0, -2.007], [-12.04, 0.0, -2.007], [-8.027, 4.257, 0.0], [-4.013, 4.257, 0.0], [0.0, 4.257, 0.0], [-12.04, 4.257, 0.0], [-6.02, 2.838, 0.0], [-2.007, 2.838, 0.0], [-14.047, 2.838, 0.0], [-10.033, 2.838, 0.0], [-6.02, 1.419, 2.007], [-2.007, 1.419, 2.007], [-14.047, 1.419, 2.007], [-10.033, 1.419, 2.007], [-4.013, 0.0, 2.007], [0.0, 0.0, 2.007], [-12.04, 0.0, 2.007], [-8.027, 0.0, 2.007], [-4.013, 4.257, 4.013], [0.0, 4.257, 4.013], [-12.04, 4.257, 4.013], [-8.027, 4.257, 4.013], [-2.007, 2.838, 4.013], [-14.047, 2.838, 4.013], [-10.033, 2.838, 4.013], [-6.02, 2.838, 4.013], [-2.007, 1.419, 6.02], [-14.047, 1.419, 6.02], [-10.033, 1.419, 6.02], [-6.02, 1.419, 6.02], [0.0, 0.0, 6.02], [-12.04, 0.0, 6.02], [-8.027, 0.0, 6.02], [-4.013, 0.0, 6.02], [-8.031, 4.238, 7.991], [-10.044, 2.856, 8.0], [-6.019, 2.855, 7.997], [-4.002, 4.242, 8.02], [-12.061, 4.247, 8.03], [-1.991, 2.82, 8.068], [-14.068, 2.815, 8.078], [-0.001, 4.288, 8.104], [-8.033, 5.686, 9.95], [-6.052, 1.398, 9.952], [-10.011, 1.403, 9.96], [-4.064, 0.017, 9.998], [-12.001, 0.022, 10.016], [-2.04, 1.386, 10.093], [-14.032, 1.392, 10.12], [-0.011, 5.664, 10.197], [-8.03, 4.279, 11.921], [-6.112, 2.808, 11.92], [-9.95, 2.809, 11.934], [-11.889, 4.287, 11.996], [-4.172, 4.274, 11.967], [-2.163, 2.841, 12.078], [-13.911, 2.857, 12.116], [-0.024, 4.286, 12.337], [-6.319, 2.138, 14.156], [-9.704, 2.139, 14.17], [-8.012, 4.949, 14.17], [-4.652, 4.959, 14.178], [-11.356, 4.966, 14.198], [-2.964, 2.129, 14.199], [-13.031, 2.139, 14.22], [-1.46, 5.036, 14.245], [-14.493, 5.049, 14.254], [-16.0, 2.08, 14.257], [-8.005, 1.19, 15.63], [-4.7, 1.193, 15.66], [-11.304, 1.193, 15.694], [-6.352, 4.02, 15.669], [-9.658, 4.018, 15.687], [-3.093, 4.014, 15.745], [-12.891, 4.017, 15.783], [-1.513, 1.181, 15.834], [-14.46, 1.182, 15.863], [-16.008, 3.999, 15.839], [-6.389, 2.138, 17.231], [-9.622, 2.137, 17.248], [-8.007, 4.984, 17.228], [-4.772, 4.984, 17.268], [-11.226, 4.989, 17.299], [-3.173, 2.142, 17.337], [-12.813, 2.149, 17.374], [-1.556, 4.968, 17.396], [-14.416, 4.974, 17.419], [-16.014, 2.139, 17.442], [-12.781, 4.024, 18.949], [-11.186, 1.186, 18.913], [-16.011, 4.021, 18.961], [-14.388, 1.179, 18.969], [-3.206, 4.023, 18.895], [-1.588, 1.177, 18.937], [-6.416, 4.027, 18.854], [-4.818, 1.185, 18.862], [-9.599, 4.027, 18.885], [-8.009, 1.188, 18.856], [-11.171, 4.988, 20.526], [-9.59, 2.153, 20.503], [-14.377, 4.97, 20.529], [-12.766, 2.141, 20.532], [-1.594, 4.962, 20.482], [-16.01, 2.125, 20.505], [-4.837, 4.979, 20.455], [-3.226, 2.133, 20.458], [-8.013, 4.991, 20.484], [-6.432, 2.15, 20.462], [-12.785, 4.022, 22.124], [-11.187, 1.188, 22.133], [-16.015, 4.015, 22.05], [-14.397, 1.185, 22.092], [-3.216, 4.016, 22.018], [-1.592, 1.182, 22.027], [-6.417, 4.023, 22.074], [-4.822, 1.186, 22.038], [-9.593, 4.025, 22.13], [-8.003, 1.189, 22.102]]}}, {"contact_face": "(11-20)", "contact_strains_percent": [1.3, 0.9], "area_angstrom2": 91.1, "formula": "Ge98Mo40P40", "electron_barrier_eV": 0.8, "hole_barrier_eV": -0.15, "interface_energy_J_per_m2": 1.51, "k_mesh": [6, 2, 1], "largest_force_eV_per_angstrom": 0.1, "relaxation_settled": true, "thickest_mixed_layer_angstrom": 0.0, "contact_atoms": 80, "contact_atoms_over_3.6_angstrom_from_the_semiconductors": 40, "structure_from_the_learned_potential": {"lattice_angstrom": [[0.0, 5.676, 0.0], [-16.053, 0.0, 0.0], [2.408, -2.846, 37.335]], "species": ["P", "P", "P", "P", "P", "Mo", "Mo", "Mo", "Mo", "Mo", "Mo", "Mo", "Mo", "Mo", "Mo", "P", "P", "P", "P", "P", "Mo", "Mo", "P", "P", "P", "P", "P", "Mo", "Mo", "Mo", "Ge", "Ge", "Ge", "Ge", "Ge", "Ge", "Ge", "Ge", "Ge", "Ge", "Ge", "Ge", "Ge", "Ge", "Ge", "Ge", "Ge", "Ge", "Ge", "Ge", "Ge", "Ge", "Ge", "Ge", "Ge", "Ge", "Ge", "Ge", "Ge", "Ge", "Ge", "Ge", "Ge", "Ge", "Ge", "Ge", "Ge", "Ge", "Ge", "Ge", "Ge", "Ge", "Ge", "Ge", "Ge", "Ge", "Ge", "Ge", "Ge", "Ge", "Ge", "Ge", "Ge", "Ge", "Ge", "Ge", "Ge", "Ge", "Ge", "Ge", "Ge", "Ge", "Ge", "Ge", "Ge", "Ge", "Ge", "Ge", "Ge", "Ge", "Ge", "Ge", "Ge", "Ge", "Ge", "Ge", "Ge", "Ge", "Ge", "Ge", "Ge", "Ge", "Ge", "Ge", "Ge", "Ge", "Ge", "Ge", "Ge", "Ge", "Ge", "Ge", "Ge", "Ge", "Ge", "Ge", "Ge", "Ge", "Mo", "Mo", "Mo", "P", "P", "P", "P", "P", "Mo", "Mo", "P", "P", "P", "P", "P", "Mo", "Mo", "Mo", "Mo", "Mo", "Mo", "Mo", "Mo", "Mo", "Mo", "P", "P", "P", "P", "P", "P", "P", "P", "P", "P", "Mo", "Mo", "Mo", "Mo", "Mo", "P", "P", "P", "P", "P", "Mo", "Mo", "Mo", "Mo", "Mo"], "cartesian_positions_angstrom": [[-4.005, 0.93, -16.272], [-0.788, 0.927, -16.259], [-7.226, 0.927, -16.249], [-10.442, 0.927, -16.213], [-13.636, 0.927, -16.219], [-2.396, 4.727, -16.278], [-5.616, 4.728, -16.273], [-15.236, 4.721, -16.236], [-8.836, 4.723, -16.227], [-12.038, 4.716, -16.193], [-2.406, 1.904, -14.701], [-5.607, 1.903, -14.697], [-8.823, 1.892, -14.67], [-15.249, 1.891, -14.675], [-12.038, 1.888, -14.64], [-4.008, 3.793, -14.663], [-0.778, 3.796, -14.648], [-7.239, 3.797, -14.643], [-13.644, 3.806, -14.552], [-10.431, 3.807, -14.548], [-2.416, 4.762, -13.178], [-5.6, 4.761, -13.174], [-4.008, 0.956, -13.061], [-7.192, 0.948, -13.038], [-0.828, 0.947, -13.041], [-13.668, 0.906, -12.993], [-10.411, 0.907, -12.992], [-15.323, 4.693, -12.948], [-8.752, 4.693, -12.942], [-12.039, 4.677, -12.877], [-1.058, 3.039, -11.788], [-6.96, 3.04, -11.788], [-10.322, 2.945, -11.727], [-13.754, 2.944, -11.728], [-4.005, 3.959, -11.236], [-4.012, 1.528, -10.806], [-15.84, 5.544, -10.285], [-8.24, 5.542, -10.282], [-12.039, -0.071, -10.229], [-6.34, 1.49, -9.94], [-1.685, 1.489, -9.941], [-10.114, 1.426, -9.813], [-13.963, 1.426, -9.815], [-4.012, 4.315, -8.321], [-16.017, 4.298, -8.082], [-8.062, 4.297, -8.08], [-12.04, 4.309, -8.08], [-1.986, 2.895, -7.969], [-6.038, 2.895, -7.969], [-14.024, 2.895, -7.923], [-10.057, 2.895, -7.922], [-14.047, 1.419, -6.02], [-10.033, 1.419, -6.02], [-6.02, 1.419, -6.02], [-2.007, 1.419, -6.02], [-12.04, 0.0, -6.02], [-8.027, 0.0, -6.02], [-4.013, 0.0, -6.02], [0.0, 0.0, -6.02], [-12.04, 4.257, -4.013], [-8.027, 4.257, -4.013], [-4.013, 4.257, -4.013], [0.0, 4.257, -4.013], [-10.033, 2.838, -4.013], [-6.02, 2.838, -4.013], [-2.007, 2.838, -4.013], [-14.047, 2.838, -4.013], [-10.033, 1.419, -2.007], [-6.02, 1.419, -2.007], [-2.007, 1.419, -2.007], [-14.047, 1.419, -2.007], [-8.027, 0.0, -2.007], [-4.013, 0.0, -2.007], [0.0, 0.0, -2.007], [-12.04, 0.0, -2.007], [-8.027, 4.257, 0.0], [-4.013, 4.257, 0.0], [0.0, 4.257, 0.0], [-12.04, 4.257, 0.0], [-6.02, 2.838, 0.0], [-2.007, 2.838, 0.0], [-14.047, 2.838, 0.0], [-10.033, 2.838, 0.0], [-6.02, 1.419, 2.007], [-2.007, 1.419, 2.007], [-14.047, 1.419, 2.007], [-10.033, 1.419, 2.007], [-4.013, 0.0, 2.007], [0.0, 0.0, 2.007], [-12.04, 0.0, 2.007], [-8.027, 0.0, 2.007], [-4.013, 4.257, 4.013], [0.0, 4.257, 4.013], [-12.04, 4.257, 4.013], [-8.027, 4.257, 4.013], [-2.007, 2.838, 4.013], [-14.047, 2.838, 4.013], [-10.033, 2.838, 4.013], [-6.02, 2.838, 4.013], [-2.007, 1.419, 6.02], [-14.047, 1.419, 6.02], [-10.033, 1.419, 6.02], [-6.02, 1.419, 6.02], [0.0, 0.0, 6.02], [-12.04, 0.0, 6.02], [-8.027, 0.0, 6.02], [-4.013, 0.0, 6.02], [-14.065, 2.891, 7.933], [-1.99, 2.892, 7.934], [-10.051, 2.856, 8.014], [-6.005, 2.854, 8.018], [-0.0, 4.305, 8.083], [-12.063, 4.292, 8.104], [-3.992, 4.293, 8.107], [-8.028, 4.29, 8.123], [-14.118, 1.418, 9.823], [-1.926, 1.418, 9.824], [-10.175, 1.406, 9.993], [-5.879, 1.404, 10.0], [0.004, -0.076, 10.24], [-12.207, -0.09, 10.283], [-3.84, -0.088, 10.287], [-8.032, -0.041, 10.319], [-8.023, 3.155, 11.703], [-14.331, 2.944, 11.729], [-1.716, 2.943, 11.73], [-10.929, 2.972, 11.833], [-5.116, 2.971, 11.836], [-16.047, 4.673, 12.894], [-12.742, 4.684, 12.949], [-3.298, 4.683, 12.95], [-14.41, 0.908, 13.009], [-1.631, 0.908, 13.009], [-8.02, 1.006, 13.094], [-11.193, 0.941, 13.089], [-4.848, 0.939, 13.09], [-9.57, 4.752, 13.21], [-6.467, 4.752, 13.215], [-14.435, 3.804, 14.566], [-1.602, 3.804, 14.565], [-11.244, 3.804, 14.667], [-4.794, 3.804, 14.668], [-8.021, 3.794, 14.732], [-16.044, 1.884, 14.661], [-12.831, 1.888, 14.708], [-3.205, 1.889, 14.706], [-9.624, 1.901, 14.768], [-6.415, 1.902, 14.768], [-16.044, 4.708, 16.218], [-12.847, 4.715, 16.261], [-3.19, 4.717, 16.258], [-9.637, 4.723, 16.313], [-6.407, 4.724, 16.312], [-14.451, 0.92, 16.246], [-1.584, 0.921, 16.243], [-11.249, 0.922, 16.299], [-4.793, 0.922, 16.295], [-8.023, 0.923, 16.323], [-14.447, 3.768, 17.857], [-1.586, 3.769, 17.853], [-4.8, 3.767, 17.891], [-8.025, 3.769, 17.916], [-11.243, 3.767, 17.898], [-16.042, 1.881, 17.85], [-3.193, 1.882, 17.867], [-6.414, 1.884, 17.903], [-9.632, 1.882, 17.909], [-12.842, 1.88, 17.878], [-14.437, 0.928, 19.468], [-1.593, 0.929, 19.459], [-4.813, 0.928, 19.483], [-8.032, 0.929, 19.516], [-11.232, 0.928, 19.506], [-16.042, 4.719, 19.466], [-3.2, 4.72, 19.475], [-6.42, 4.719, 19.507], [-9.631, 4.718, 19.517], [-12.836, 4.716, 19.487]]}, "structure_relaxed_in_r2scan": {"lattice_angstrom": [[0.0, 5.676, 0.0], [-16.053, 0.0, 0.0], [2.41, -2.815, 37.342]], "species": ["P", "P", "P", "P", "P", "Mo", "Mo", "Mo", "Mo", "Mo", "Mo", "Mo", "Mo", "Mo", "Mo", "P", "P", "P", "P", "P", "Mo", "Mo", "P", "P", "P", "P", "P", "Mo", "Mo", "Mo", "Ge", "Ge", "Ge", "Ge", "Ge", "Ge", "Ge", "Ge", "Ge", "Ge", "Ge", "Ge", "Ge", "Ge", "Ge", "Ge", "Ge", "Ge", "Ge", "Ge", "Ge", "Ge", "Ge", "Ge", "Ge", "Ge", "Ge", "Ge", "Ge", "Ge", "Ge", "Ge", "Ge", "Ge", "Ge", "Ge", "Ge", "Ge", "Ge", "Ge", "Ge", "Ge", "Ge", "Ge", "Ge", "Ge", "Ge", "Ge", "Ge", "Ge", "Ge", "Ge", "Ge", "Ge", "Ge", "Ge", "Ge", "Ge", "Ge", "Ge", "Ge", "Ge", "Ge", "Ge", "Ge", "Ge", "Ge", "Ge", "Ge", "Ge", "Ge", "Ge", "Ge", "Ge", "Ge", "Ge", "Ge", "Ge", "Ge", "Ge", "Ge", "Ge", "Ge", "Ge", "Ge", "Ge", "Ge", "Ge", "Ge", "Ge", "Ge", "Ge", "Ge", "Ge", "Ge", "Ge", "Ge", "Ge", "Mo", "Mo", "Mo", "P", "P", "P", "P", "P", "Mo", "Mo", "P", "P", "P", "P", "P", "Mo", "Mo", "Mo", "Mo", "Mo", "Mo", "Mo", "Mo", "Mo", "Mo", "P", "P", "P", "P", "P", "P", "P", "P", "P", "P", "Mo", "Mo", "Mo", "Mo", "Mo", "P", "P", "P", "P", "P", "Mo", "Mo", "Mo", "Mo", "Mo"], "cartesian_positions_angstrom": [[-4.007, 0.906, -16.257], [-0.789, 0.894, -16.268], [-7.228, 0.896, -16.26], [-10.439, 0.901, -16.235], [-13.642, 0.9, -16.241], [-2.404, 4.712, -16.274], [-5.612, 4.716, -16.27], [-15.242, 4.706, -16.239], [-8.834, 4.708, -16.233], [-12.04, 4.709, -16.209], [-2.401, 1.902, -14.724], [-5.616, 1.903, -14.722], [-8.82, 1.894, -14.703], [-15.255, 1.892, -14.71], [-12.04, 1.89, -14.684], [-4.009, 3.773, -14.658], [-0.793, 3.78, -14.647], [-7.227, 3.781, -14.643], [-13.644, 3.805, -14.561], [-10.433, 3.806, -14.56], [-2.406, 4.752, -13.161], [-5.614, 4.754, -13.16], [-4.009, 0.955, -13.03], [-7.191, 0.957, -13.039], [-0.827, 0.957, -13.042], [-13.66, 0.922, -13.038], [-10.417, 0.924, -13.037], [-15.325, 4.666, -12.965], [-8.751, 4.668, -12.963], [-12.039, 4.643, -12.904], [-1.054, 3.029, -11.76], [-6.967, 3.032, -11.759], [-10.311, 2.91, -11.707], [-13.763, 2.909, -11.709], [-4.009, 4.11, -11.084], [-4.011, 1.636, -10.809], [-15.836, 5.528, -10.267], [-8.238, 5.529, -10.266], [-12.038, -0.102, -10.229], [-6.343, 1.469, -9.942], [-1.679, 1.467, -9.942], [-10.123, 1.401, -9.796], [-13.953, 1.401, -9.796], [-4.012, 4.299, -8.306], [-16.018, 4.297, -8.078], [-8.06, 4.297, -8.077], [-12.039, 4.309, -8.076], [-1.98, 2.889, -7.974], [-6.044, 2.891, -7.973], [-14.025, 2.891, -7.915], [-10.053, 2.892, -7.915], [-14.047, 1.419, -6.02], [-10.033, 1.419, -6.02], [-6.02, 1.419, -6.02], [-2.007, 1.419, -6.02], [-12.04, 0.0, -6.02], [-8.027, 0.0, -6.02], [-4.013, 0.0, -6.02], [0.0, 0.0, -6.02], [-12.04, 4.257, -4.013], [-8.027, 4.257, -4.013], [-4.013, 4.257, -4.013], [0.0, 4.257, -4.013], [-10.033, 2.838, -4.013], [-6.02, 2.838, -4.013], [-2.007, 2.838, -4.013], [-14.047, 2.838, -4.013], [-10.033, 1.419, -2.007], [-6.02, 1.419, -2.007], [-2.007, 1.419, -2.007], [-14.047, 1.419, -2.007], [-8.027, 0.0, -2.007], [-4.013, 0.0, -2.007], [0.0, 0.0, -2.007], [-12.04, 0.0, -2.007], [-8.027, 4.257, 0.0], [-4.013, 4.257, 0.0], [0.0, 4.257, 0.0], [-12.04, 4.257, 0.0], [-6.02, 2.838, 0.0], [-2.007, 2.838, 0.0], [-14.047, 2.838, 0.0], [-10.033, 2.838, 0.0], [-6.02, 1.419, 2.007], [-2.007, 1.419, 2.007], [-14.047, 1.419, 2.007], [-10.033, 1.419, 2.007], [-4.013, 0.0, 2.007], [0.0, 0.0, 2.007], [-12.04, 0.0, 2.007], [-8.027, 0.0, 2.007], [-4.013, 4.257, 4.013], [0.0, 4.257, 4.013], [-12.04, 4.257, 4.013], [-8.027, 4.257, 4.013], [-2.007, 2.838, 4.013], [-14.047, 2.838, 4.013], [-10.033, 2.838, 4.013], [-6.02, 2.838, 4.013], [-2.007, 1.419, 6.02], [-14.047, 1.419, 6.02], [-10.033, 1.419, 6.02], [-6.02, 1.419, 6.02], [0.0, 0.0, 6.02], [-12.04, 0.0, 6.02], [-8.027, 0.0, 6.02], [-4.013, 0.0, 6.02], [-14.07, 2.892, 7.918], [-1.984, 2.892, 7.919], [-10.057, 2.853, 8.004], [-5.998, 2.851, 8.007], [0.0, 4.316, 8.078], [-12.073, 4.295, 8.106], [-3.981, 4.294, 8.106], [-8.027, 4.279, 8.118], [-14.14, 1.413, 9.803], [-1.91, 1.411, 9.804], [-10.224, 1.377, 9.962], [-5.831, 1.374, 9.967], [0.002, -0.095, 10.238], [-12.243, -0.106, 10.268], [-3.808, -0.107, 10.269], [-8.032, -0.014, 10.277], [-8.022, 3.167, 11.669], [-14.336, 2.915, 11.721], [-1.712, 2.916, 11.72], [-10.927, 2.924, 11.81], [-5.118, 2.925, 11.812], [-16.048, 4.651, 12.919], [-12.739, 4.665, 12.956], [-3.303, 4.665, 12.956], [-14.408, 0.935, 13.06], [-1.632, 0.934, 13.058], [-8.023, 1.024, 13.1], [-11.2, 0.96, 13.119], [-4.841, 0.961, 13.12], [-9.575, 4.754, 13.194], [-6.466, 4.754, 13.198], [-14.438, 3.822, 14.575], [-1.603, 3.82, 14.575], [-11.24, 3.813, 14.672], [-4.802, 3.813, 14.671], [-8.022, 3.803, 14.733], [-16.047, 1.903, 14.706], [-12.832, 1.914, 14.754], [-3.209, 1.914, 14.749], [-9.62, 1.933, 14.798], [-6.424, 1.932, 14.795], [-16.047, 4.724, 16.227], [-12.848, 4.733, 16.266], [-3.194, 4.732, 16.263], [-9.632, 4.75, 16.318], [-6.413, 4.752, 16.317], [-14.454, 0.919, 16.271], [-1.587, 0.92, 16.269], [-11.247, 0.923, 16.315], [-4.795, 0.924, 16.31], [-8.023, 0.932, 16.329], [-14.449, 3.768, 17.856], [-1.589, 3.77, 17.856], [-4.802, 3.771, 17.888], [-8.024, 3.775, 17.915], [-11.242, 3.769, 17.893], [-16.047, 1.888, 17.867], [-3.199, 1.892, 17.882], [-6.416, 1.89, 17.91], [-9.63, 1.89, 17.915], [-12.842, 1.885, 17.888], [-14.446, 0.927, 19.481], [-1.594, 0.929, 19.472], [-4.804, 0.931, 19.494], [-8.028, 0.932, 19.527], [-11.234, 0.932, 19.517], [-16.047, 4.723, 19.477], [-3.199, 4.725, 19.484], [-6.416, 4.733, 19.505], [-9.632, 4.73, 19.514], [-12.84, 4.728, 19.488]]}}], "notes_on_the_results": {"notes": ["at electron barriers under 0.28 eV the Fermi level is inside r²SCAN's own conduction band, whose electrons may hold the barrier up", "at hole barriers under 0.02 eV the Fermi level is inside r²SCAN's own valence band, whose holes may hold the barrier up", "the search could add or remove atoms at the chemical potentials given, as if from a reservoir, and the interface energy includes what that gained; had the two crystals been their only source, with pure elements left over, the same cells would give 1.67 J/m², or less if those elements reacted in turn"]}, "run_times": ["structure search with the learned potential PET-MAD, 8 runs (144 to 195 atoms): 635 to 1,051 s each on 16 vCPUs (AMD EPYC).", "r²SCAN relaxation in our DFT code, 2 runs (178 to 194 atoms): 310 to 350 s each on 16 vCPUs (AMD EPYC, Intel Xeon).", "r²SCAN single point in our DFT code (194 atoms): 488 s on 60 vCPUs (AMD EPYC).", "r²SCAN single point in our DFT code (178 atoms): 345 s on 60 vCPUs (Intel Xeon)."]}